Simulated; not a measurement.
{"formula": "Th2RhB10", "space_group": "Pbam", "property": "plasma frequency and Fermi velocity", "method": {"name": "r²SCAN", "program": "The DFT code and BoltzTraP2 26.3.1", "known_error": "In our tests on 28 metals, its plasma frequencies missed the measured ones by 13% in the median and were mostly too high, most of all in the magnets Fe and FeSn, at 1.7 and 2.6 times the measured."}, "notes": ["BoltzTraP2 interpolated the bands from 892 irreducible k-points. The sums over the Fermi surface are at 300 K, without spin–orbit coupling. The plasma frequency is Drude's, unscreened. All electrons are taken to have one mean free path λ, which isn't calculated. Correlations that make electrons heavier are left out."], "values": {"plasma_frequency_eV": 3.45, "rms_fermi_velocity_1e5_m_per_s": 5.34, "resistivity_times_mean_free_path_1e-16_ohm_m2": 23.0, "lowest_plasma_frequency_eV": 2.73, "highest_plasma_frequency_eV": 4.16, "resistivity_times_mean_free_path_along_best_axis_1e-16_ohm_m2": 16.3, "resistivity_times_mean_free_path_along_worst_axis_1e-16_ohm_m2": 34.3}, "structure": {"cell": {"a": 5.721, "b": 11.435, "c": 4.195}, "sites": [["Th", "4g", 0.2033, 0.364, 0], ["Rh", "2b", 0, 0, 0.5], ["B", "4h", 0.0533, 0.1924, 0.5], ["B", "4h", 0.1187, 0.543, 0.5], ["B", "4h", 0.1375, 0.6973, 0.5], ["B", "8i", 0.2165, 0.1187, 0.1983]], "relaxed_in": "r²SCAN", "starting_structure": "a calculated one from the Alexandria database"}, "ground_state": {"method": "r²SCAN", "program": "dft", "energy_above_hull_meV_per_atom": 0, "magnetic_order": "none"}, "notes_on_the_results": {"notes": ["The plasma frequency is 4.16 eV along c, 3.31 along a and 2.73 along b, with a root mean square of 3.45. On their own k-mesh, these sums have 0.17 states per eV and atom at the Fermi level.", "The resistivity times λ is 16.3 × 10⁻¹⁶ Ω m² along c, 25.1 along a and 34.3 along b, with a harmonic mean of 23.0."]}, "run_times": {"this_property": ["r²SCAN single point with band energies, 7 runs (26 atoms, 180 k-points): from 7 s (bands at 56 k-points) to 2.2 min (bands at 892 k-points) on 16 vCPUs, summing to 4.1 min.", "BoltzTraP2, band interpolation and Boltzmann transport, 4 runs (26 atoms, 7 bands): from 5 s (350 irreducible k-points) to 10 s (892 irreducible k-points) on 4 vCPUs (AMD EPYC), summing to 27 s.", "Together these used 68 vCPU-minutes."]}}